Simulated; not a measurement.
{"formula": "Ba2InSnTe5", "space_group": "Cmc2_1", "property": "plasma frequency and Fermi velocity", "method": {"name": "r²SCAN+rVV10", "program": "The DFT code and BoltzTraP2 26.3.1", "known_error": "In our tests on 28 metals, its plasma frequencies missed the measured ones by 13% in the median and were mostly too high, most of all in the magnets Fe and FeSn, at 1.7 and 2.6 times the measured."}, "notes": ["BoltzTraP2 interpolated the bands from 1104 irreducible k-points. The sums over the Fermi surface are at 300 K, without spin–orbit coupling. The plasma frequency is Drude's, unscreened. All electrons are taken to have one mean free path λ, which isn't calculated. Correlations that make electrons heavier are left out."], "values": {"plasma_frequency_eV": 1.64, "rms_fermi_velocity_1e5_m_per_s": 3.51, "resistivity_times_mean_free_path_1e-16_ohm_m2": 71.1, "lowest_plasma_frequency_eV": 0.44, "highest_plasma_frequency_eV": 2.17, "resistivity_times_mean_free_path_along_best_axis_1e-16_ohm_m2": 41.1, "resistivity_times_mean_free_path_along_worst_axis_1e-16_ohm_m2": 646}, "structure": {"cell": {"a": 4.611, "b": 20.685, "c": 13.63}, "sites": [["Ba", "4a", 0, 0.1121, 0], ["Ba", "4a", 0, 0.1247, 0.3783], ["In", "4a", 0, 0.432, 0.238], ["Sn", "4a", 0, 0.2229, 0.6624], ["Te", "4a", 0, 0.0488, 0.6234], ["Te", "4a", 0, 0.2804, 0.0161], ["Te", "4a", 0, 0.303, 0.3173], ["Te", "4a", 0, 0.36, 0.6865], ["Te", "4a", 0, 0.5002, 0.412]], "relaxed_in": "r²SCAN+rVV10", "starting_structure": "a calculated one from the Alexandria database"}, "ground_state": {"method": "r²SCAN+rVV10", "program": "dft", "energy_above_hull_meV_per_atom": 20, "magnetic_order": "none"}, "notes_on_the_results": {"notes": ["The plasma frequency is 2.17 eV along c, 1.77 along a and 0.44 along b, with a root mean square of 1.64. On their own k-mesh, these sums have 0.30 states per eV and atom at the Fermi level.", "The resistivity times λ is 41.1 × 10⁻¹⁶ Ω m² along c, 61.4 along a and 646 along b, with a harmonic mean of 71.1."]}, "run_times": {"this_property": ["r²SCAN+rVV10 single point with band energies, 9 runs (18 atoms, 80 k-points): from 55 s (bands at 28 k-points) to 10 min (bands at 1,104 k-points) on 16 vCPUs, summing to 34 min.", "BoltzTraP2, band interpolation and Boltzmann transport, 5 runs (18 atoms, 3 bands): from 2 s (28 irreducible k-points) to 7 s (1,104 irreducible k-points) on 4 vCPUs (AMD EPYC), summing to 18 s.", "Together these used 9.0 vCPU-hours."]}}